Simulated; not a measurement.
{"formula": "Ba2CaCuFe2F14", "space_group": "C2/c", "property": "band gap", "method": {"name": "HSE06, without phonons or spin–orbit coupling", "program": "dft", "known_error": "In our tests on 44 magnetic insulators of 3d metals, HSE06 missed the measured gap, mostly an edge of absorption, by 0.7 eV on average, and was usually too wide."}, "notes": ["The least direct gap is taken within one spin.", "Excitations within a partly filled d shell can absorb light far below this gap.", "Coordinates of k are in the reciprocal axes of the conventional cell.", "The remaining notes are on the crystal's structure and ground state.", "r²SCAN+U can choose the wrong magnetic order, or give one to a crystal that really has none."], "caution": "The crystal's structure or ground state is in some doubt; see the notes after the results.", "values": {"band_gap_eV": 4.69, "gap_type": "between opposite spins", "valence_top_at": "zone-boundary point k = (1, 0, 0)", "conduction_bottom_at": "Γ", "least_direct_gap_eV": 5.18, "least_direct_gap_at": "Γ", "sizes_of_the_largest_moments_within_atomic_spheres_μB": {"Fe": 4.09, "Cu": 0.81, "F": 0.11}}, "structure": {"cell": {"a": 13.799, "b": 5.367, "c": 14.798, "beta": 91.51}, "sites": [["Ba", "8f", 0.1902, 0.4293, 0.1223], ["Ca", "4e", 0, 0.9173, 0.25], ["Cu", "4a", 0, 0, 0], ["Fe", "8f", 0.1202, 0.4722, 0.3761], ["F", "8f", 0.0095, 0.4279, 0.6551], ["F", "8f", 0.0513, 0.0649, 0.1157], ["F", "8f", 0.0838, 0.2892, 0.4835], ["F", "8f", 0.1225, 0.2008, 0.2907], ["F", "8f", 0.1369, 0.2348, 0.9547], ["F", "8f", 0.159, 0.302, 0.7774], ["F", "8f", 0.2465, 0.0905, 0.5953]], "relaxed_in": "r²SCAN+U (U = 2.5 eV on Fe)", "starting_structure": "a measured one from the Crystallography Open Database"}, "ground_state": {"method": "r²SCAN+U", "program": "dft", "energy_above_hull_meV_per_atom": 0, "band_gap_eV": 1.86, "magnetic_order": "ferrimagnetic", "kind_of_order_is_decided_in_this_method": false}, "notes_on_the_results": {"notes": ["The valence top is in the majority spin, and the conduction bottom in the other.", "The remaining notes are on the crystal's structure and ground state.", "The magnetic order is undecided, since the lowest states are too close to rank with confidence."]}, "run_times": {"this_property": ["HSE06 single point with band energies (40 atoms, 15 k-points, bands at 5 k-points, spin-polarised): 1.7 min on 32 vCPUs (AMD EPYC)."]}}